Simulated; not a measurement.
{"formula": "Ti2In", "space_group": "Cmcm", "property": "magnetocrystalline anisotropy and orbital moments", "method": {"name": "r²SCAN with spin–orbit coupling, in the projected form, by second variation, summed by tetrahedra, without the spins' canting", "program": "dft", "known_error": "On 20 ferromagnetic metals in our tests, given their measured structures and orders, it had the measured easy direction for 16 and the anisotropy constant within a factor of two for 10, but another order can reverse its sign. r²SCAN has no unique form for spins that can tilt. On 60 random magnets with small cells, in the DFT code but with smearing, older PAW data and coarser k-meshes, the spin–orbit part in its multicollinear form, which we trust less, differed from the projected form's by a median of 21%, and had the other sign for 6."}, "notes": ["The anisotropy is for 0 K, and includes the dipolar energy. We haven't tested the orbital moments against measurements."], "caution": "The crystal's structure or ground state is in some doubt; see the notes after the results.", "values": {"anisotropy_constant_MJ_per_m3": 0.16, "anisotropy_energy_meV_per_magnetic_atom": 0.028, "easy_axis": "[1 0.19 0]", "hard_axis": "c", "direction_is_clear_of_the_k_point_error": true, "orbital_moments_μB": {"spins along [1 0.19 0]": {"Ti1": -0.029, "Ti2": -0.02, "In": -0.002}, "spins along [4 −1 0]": {"Ti1": -0.026, "Ti2": -0.014, "In": 0.0}}}, "structure": {"cell": {"a": 3.164, "b": 14.681, "c": 4.823}, "sites": [["Ti", "4c", 0, 0.0684, 0.25], ["Ti", "4c", 0, 0.7302, 0.25], ["In", "4c", 0, 0.3949, 0.25]], "relaxed_in": "r²SCAN", "starting_structure": "a calculated one from the Open Quantum Materials Database"}, "ground_state": {"method": "r²SCAN", "program": "dft", "energy_above_hull_meV_per_atom": 0, "magnetic_order": "antiferromagnetic"}, "notes_on_the_results": {"notes": ["In the calculated order, spins are opposed in half of the Ti1–Ti2 pairs at 2.85 Å and in half of the Ti2–Ti2 pairs at 2.94 Å. An element's sites are numbered as they come in the structure. The real crystal's pattern can be another.", "Spin–orbit coupling is added to the collinear state by second variation. In r²SCAN the spin moments within atomic spheres are Ti1 ±0.98, Ti2 ±0.76 μB.", "The easiest direction is [1 0.19 0]. Spins along [4 −1 0] cost 0.0278 meV per magnetic atom more, and along c, the hardest, 0.0676. The barrier between the first two is K = 0.159 MJ/m³, to within about 0.020 from the k-points and how they are summed. The order has less symmetry than the crystal, and this is for the domain whose spins are reversed by the shortest step along [1 −1 0] and kept by that along [110].", "In meV per magnetic atom, the energy along [4 −1 0] less that along [1 0.19 0] is made of +0.0309 from spin–orbit coupling in second variation with smearing, +0.0068 from removing the smearing and −0.0099 from the dipolar fields between the atoms (without a sample's shape). Half the change in each element's spin–orbit energy is Ti +0.0122, In +0.0191. That splits what two elements cause together equally between them, and would add up to the first part if second order were exact.", "Orbital moments are means over a site's atoms, projected on orthogonalised (Löwdin) atomic orbitals, in second variation, and positive where parallel to the atom's spin.", "The dipolar part is summed over the spin density of the run without spin–orbit coupling. It leaves out each atom's field on itself, taking an atom to be all the points that lie nearest to it. With touching spheres as the atoms, it would be −0.0104 meV per magnetic atom, in place of −0.0099.", "In its projected form, r²SCAN sees the spin density only along the direction that is being tested, so a tilt of the spins away from that direction has no exchange field. Symmetry lets the spins cant when they lie along some of these directions. The projected form leaves out the energy of that canting, which can exceed the whole anisotropy, and reverse its sign.", "The finest k-mesh has 1,440 points. The directions' energies are summed on it by tetrahedra, which have no smearing but converge more slowly with the k-mesh. The density, the spin and orbital moments and the elements' shares have a Gaussian smearing of 0.1 eV. The PAW data and the cutoff, of 396 eV, are the defaults of the DFT code.", "The remaining notes are on the crystal's structure and ground state.", "Only some starts reach its moments, and DFT often gives such a metal moments that the real one lacks, so this one's may not be real.", "In its magnetic order, a distortion strains the crystal by up to 0.5% and shifts atoms by up to 0.02 Å, which is averaged out in the structure that is given."]}, "run_times": {"this_property": ["r²SCAN single point (12 atoms, 180 k-points, spin-polarised): 10 s on 8 vCPUs (Intel Xeon).", "NumPy and SciPy, dipolar sum over the spin density: 2 s on 8 vCPUs (Intel Xeon).", "r²SCAN single point with force-theorem magnetic anisotropy, continued from the converged state (12 atoms, 180 k-points, 1,440-point k-mesh for the non-self-consistent bands, spin-polarised): 2.4 min on 8 vCPUs (Intel Xeon).", "Together these used 21 vCPU-minutes."]}}